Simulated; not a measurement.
{"formula": "CaMg2Ni9", "space_group": "R-3m", "property": "magnetocrystalline anisotropy and orbital moments", "method": {"name": "r²SCAN with spin–orbit coupling, in the projected form, by second variation, summed by tetrahedra, without the spins' canting", "program": "dft", "known_error": "On 20 ferromagnetic metals in our tests, given their measured structures and orders, it had the measured easy direction for 16 and the anisotropy constant within a factor of two for 10, but another order can reverse its sign. r²SCAN has no unique form for spins that can tilt. On 60 random magnets with small cells, in the DFT code but with smearing, older PAW data and coarser k-meshes, the spin–orbit part in its multicollinear form, which we trust less, differed from the projected form's by a median of 21%, and had the other sign for 6."}, "notes": ["The anisotropy field is 2K/M, the magnetic hardness is √(K/μ₀M²), and the bound on the energy product is for a coercivity as large as that field.", "The anisotropy is for 0 K, and includes the dipolar energy. We haven't tested the orbital moments against measurements.", "An element's sites are numbered as they come in the structure.", "The remaining notes are on the crystal's structure and ground state.", "r²SCAN can give a metal moments that are too large, or that the real one lacks, and can choose the wrong order."], "values": {"anisotropy_constant_MJ_per_m3": 0.27, "anisotropy_energy_meV_per_magnetic_atom": 0.029, "easy_axis": "c", "direction_is_clear_of_the_k_point_error": true, "anisotropy_field_T": 2.4, "magnetic_hardness_parameter": 2.1, "bound_on_the_energy_product_kJ_per_m3": 15, "spin_magnetisation_T": 0.28, "orbital_moments_μB": {"spins along c": {"Ni1": 0.027, "Ni2": 0.04, "Ni3": 0.037}, "spins along a": {"Ni1": 0.028, "Ni2": 0.048, "Ni3": 0.036}}}, "structure": {"cell": {"a": 4.821, "c": 23.338}, "sites": [["Ca", "3a", 0, 0, 0], ["Mg", "6c", 0, 0, 0.1434], ["Ni", "3b", 0, 0, 0.5], ["Ni", "6c", 0, 0, 0.3336], ["Ni", "18h", 0.1654, 0.8346, 0.2491]], "relaxed_in": "r²SCAN", "starting_structure": "a calculated one from the Materials Project"}, "ground_state": {"method": "r²SCAN", "program": "dft", "energy_above_hull_meV_per_atom": 0, "magnetic_order": "ferromagnetic"}, "notes_on_the_results": {"notes": ["Spin–orbit coupling is added to the collinear state by second variation. In r²SCAN the spin moments within atomic spheres are Ca −0.04, Mg −0.03, Ni1 0.38, Ni2 0.55, Ni3 0.49 μB.", "The easy axis is c. Spins at right angles to it, along a, cost 0.0293 meV per magnetic atom more, so K = 0.270 MJ/m³, to within about 0.024 from the k-points and how they are summed.", "In meV per magnetic atom, the energy along a less that along c is made of +0.0273 from spin–orbit coupling in second variation with smearing, +0.0014 from removing the smearing and +0.0005 from the dipolar fields between the atoms (without a sample's shape). Half the change in each element's spin–orbit energy is Ca +0.0003, Mg +0.0000, Ni +0.0276. That splits what two elements cause together equally between them, and would add up to the first part if second order were exact.", "Orbital moments are means over a site's atoms, projected on orthogonalised (Löwdin) atomic orbitals, in second variation, and positive where parallel to the atom's spin.", "The dipolar part is summed over the spin density of the run without spin–orbit coupling. It leaves out each atom's field on itself, taking an atom to be all the points that lie nearest to it. With touching spheres as the atoms, it would be +0.0006 meV per magnetic atom, in place of +0.0005.", "In its projected form, r²SCAN sees the spin density only along the direction that is being tested, so a tilt of the spins away from that direction has no exchange field. Symmetry lets the spins cant when they lie along some of these directions. The projected form leaves out the energy of that canting, which can exceed the whole anisotropy, and reverse its sign.", "The finest k-mesh has 2,048 points. The directions' energies are summed on it by tetrahedra, which have no smearing but converge more slowly with the k-mesh. The density, the spin and orbital moments and the elements' shares have a Gaussian smearing of 0.1 eV. The PAW data and the cutoff, of 528 eV, are the defaults of the DFT code."]}, "run_times": {"this_property": ["r²SCAN single point (12 atoms, 256 k-points, spin-polarised): 23 s on 4 vCPUs (Intel Xeon).", "NumPy and SciPy, dipolar sum over the spin density: 6 s on 4 vCPUs (Intel Xeon).", "r²SCAN single point with force-theorem magnetic anisotropy, continued from the converged state (12 atoms, 256 k-points, 2,048-point k-mesh for the non-self-consistent bands, spin-polarised): 3.9 min on 4 vCPUs (Intel Xeon).", "Together these used 17 vCPU-minutes."]}}